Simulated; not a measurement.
{"formula": "CaAu10Zn2", "space_group": "Fmmm", "property": "orbital make-up of the electronic states", "method": {"name": "r²SCAN, with Löwdin's projections of the states", "program": "our DFT code", "known_error": "In our tests on 61 crystals, our DFT code and VASP agreed within 0.05 eV on a centre and 1 point on a share nine times in ten, but another choice of orbitals often changes a share by 10 to 60% of itself, and typically moves a centre by 0.1 eV, or by 0.3 for an early metal's d and 0.7 for a metal's p."}, "notes": ["Our DFT code projects the states on free atoms' orbitals, made orthogonal by Löwdin's method, and our own script averages over energy, so counts and shares are approximate.", "A shell's centre is the mean energy of the middle 80% of its filled states, over all its element's atoms, and its marks are the means around their 10% and 90% points. Its count includes its share of the bonds, so a formally empty shell has one too.", "In our tests against measurement (in arXiv:1505.05245 and arXiv:2007.11150), r²SCAN put the d states of Zn and Cd 1.6 to 3.2 eV too high.", "Energies are from the Fermi level, and states are counted down to −12 eV, or −17 for Zn 3d. A shell may have gaps between its marks, so its centre is a mean and needn't be a level. Weight in a distant band can pull a mark far out, and the centre too.", "Densities of states are of both spins, and are converged to about 5%, except beside narrow peaks and in dips. Those at the Fermi level are averaged over about 0.1 eV, so beside a steep edge they take in its tail.", "The empty d shell of Ca is projected on for the shares, and not for the counts.", "The d shell of Ca is wide enough to take in part of the neighbours' states, so its weight at the Fermi level can be too high.", "These states are calculated without spin–orbit coupling, which would split Au 5d."], "caution": "Some of these results are doubtful; see the notes after them.", "structure": {"cell": {"a": 5.482, "b": 13.308, "c": 13.083}, "sites": [["Ca", "4a", 0, 0, 0], ["Au", "8e", 0.25, 0.25, 0], ["Au", "16m", 0, 0.1046, 0.3881], ["Au", "16m", 0, 0.1622, 0.1757], ["Zn", "8d", 0.25, 0, 0.25]], "relaxed_in": "r²SCAN", "starting_structure": "a calculated one from the Alexandria database"}, "values": {"filled_shells": {"Au 5d": {"electrons_per_atom": 9.8, "centre_eV": -4.46, "lower_mark_eV": -6.3, "upper_mark_eV": -2.7}, "Zn 3d": {"electrons_per_atom": 10.0, "centre_eV": -7.81, "lower_mark_eV": -8.2, "upper_mark_eV": -6.7}}, "states_at_the_fermi_level_per_eV_per_atom": 0.27, "mean_states_per_eV_per_atom_in_ranges_from_the_fermi_level": {"−1.5 to 0 eV": 0.29, "−0.3 to 0 eV": 0.27, "0 to 0.3 eV": 0.28, "0 to 1.5 eV": 0.3}, "shares_at_the_fermi_level_percent": {"Au 5d": 21, "Ca 3d": 7, "the rest": 72}, "states_at_the_fermi_level_per_eV_per_atom_of_its_element": {"Ca 3d": 0.25, "Au 5d": 0.072, "Zn 3d": 0.008}}, "ground_state": {"method": "r²SCAN", "program": "our DFT code", "energy_above_hull_meV_per_atom": 22, "magnetic_order": "none"}, "notes_on_the_results": {"notes": ["Within 1.5 eV of the Fermi level the density of states, per eV and atom and averaged over about 0.1 eV, is highest (0.33) at +0.95 eV. Within 1.5 eV of the Fermi level it is lowest (0.26) at +0.40 eV.", "The rest of the states lies in shells that aren't named, such as most elements' outer s, or in no orbital, as between the atoms. At the Fermi level it is so large that the named shells are a poor description. Most metals' empty p shells aren't projected on, so their neighbours' counts and shares take in part of that weight."]}, "run_times": {"this_property": ["Our DFT code, r²SCAN single point with density of states, 2 runs (13 atoms, 8×8×8 k-mesh, 14×14×14 k-mesh for the density of states): 72 to 87 s each on 16 vCPUs (AMD EPYC).", "Of these, the runs added for the analysis of the shells (methods run: r²SCAN) used 23 vCPU-minutes.", "Of these, the runs added for the analysis of the Fermi level (methods run: r²SCAN) used 19 vCPU-minutes.", "A calculation may also rest on runs that weren't added for it."]}}